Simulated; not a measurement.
{"formula": "Sr2Ag4SnSb3", "space_group": "P-4m2", "property": "Bader charges", "method": {"name": "r²SCAN+rVV10, with Bader's analysis of the density", "program": "our DFT code", "known_error": "In our tests on over 100 crystals, our DFT code's and VASP's mean charges of an element differed by 0.01 e in the median, and by about 0.3 e at most, in perchlorates, where our DFT code's match a calculation with all the electrons."}, "notes": ["Sites are numbered by element in the order of the structure's list, and are given only where an element's atoms differ by 0.05 e or more.", "A Bader charge is not an oxidation state: in a salt it's usually smaller, and in an alloy it also counts how the atoms share the space.", "Our own script averages the atoms' charges, and gives any maximum of the density on a bond between two like atoms of a non-metal or metalloid to those atoms.", "Electrons between the atoms, as in an electride, count as an atom's unless the density has a maximum there.", "The values leave out spin–orbit coupling."], "structure": {"cell": {"a": 4.613, "c": 11.99}, "sites": [["Sr", "2g", 0, 0.5, 0.2373], ["Ag", "1a", 0, 0, 0], ["Ag", "1b", 0.5, 0.5, 0], ["Ag", "2g", 0, 0.5, 0.6402], ["Sn", "1c", 0.5, 0.5, 0.5], ["Sb", "1d", 0, 0, 0.5], ["Sb", "2g", 0, 0.5, 0.8637]], "relaxed_in": "r²SCAN+rVV10", "starting_structure": "a calculated one from the Alexandria database"}, "values": {"mean_charges_e": {"Sr": 1.45, "Ag": -0.3, "Sn": 0.03, "Sb": -0.57}, "charges_of_unlike_sites_e": {"Ag1": -0.16, "Ag2": -0.16, "Ag3": -0.44, "Sb1": -0.37, "Sb2": -0.67}, "mean_basin_volumes_Å3": {"Sr": 20.8, "Ag": 23.0, "Sn": 27.5, "Sb": 31.4}}, "ground_state": {"method": "r²SCAN+rVV10", "program": "our DFT code", "energy_above_hull_meV_per_atom": 35, "magnetic_order": "none"}, "run_times": {"this_property": ["Our DFT code, r²SCAN+rVV10 single point with Bader charges (10 atoms, 384 k-points): 52 s on 4 vCPUs (AMD EPYC)."]}}